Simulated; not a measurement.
{"formula": "Ta3Si", "space_group": "I-4", "property": "optical response and colour of a metal", "method": {"name": "r²SCAN", "program": "dft", "known_error": "In our tests on 21 metals, its reflectance near 633 nm missed the measured one by 4 percentage points in the median, but by 19 to 28 in copper, TiN and AuAl₂, and in an earlier test by 38 in VN."}, "notes": ["The spectrum is that of independent particles, without local fields or spin–orbit coupling. The free electrons' damping isn't calculated, but taken as 0.1 eV. The transitions between bands are smeared by 0.1 eV, and their lifetimes, which would smooth peaks and dips, are left out.", "A reflectance is a flat surface's at normal incidence, and the colour is that of its mirror reflection in daylight. They and ε are means over polarisations. The film is free-standing and has that mean ε, and the sunlight is AM1.5G. The sphere is far smaller than the wavelength, and a value for a range is a mean over photon energy.", "The lowest plasmon is taken as the first energy at which ε₁ rises through zero with an ε₂ under 2, or under 5 if that zero is sharp. The strongest peak of energy loss can lie far higher. Over 8 eV ε₁ often grazes zero, so the plasmon can be many eV wide, and another zero could have counted. Its energy hasn't been tested against measurement."], "structure": {"cell": {"a": 10.256, "c": 5.116}, "sites": [["Ta", "8g", 0.019, 0.1419, 0.2415], ["Ta", "8g", 0.0841, 0.6006, 0.0144], ["Ta", "8g", 0.1864, 0.716, 0.497], ["Si", "8g", 0.0311, 0.2083, 0.7347]], "relaxed_in": "r²SCAN", "starting_structure": "a guess, made by putting other elements into another crystal's structure, and relaxing or resizing it with learned potentials"}, "values": {"unscreened_plasma_energy_of_free_electrons_eV": 1.86, "least_unscreened_plasma_energy_over_polarisations_eV": 1.61, "polarisation_of_plasmon_and_onset": "across c", "lowest_plasmon_eV": 21.31, "interband_onset_eV": null, "reflectance_percent": {"450 nm": 51, "550 nm": 53, "633 nm": 56, "650 nm": 56}, "permittivity_at_633_nm": {"ε1": 2.2, "ε2": 25}, "interband_ε2": {"0.5 eV": 79, "0.75 eV": 55, "1 eV": 42, "1.25 eV": 36, "1.5 eV": 29, "2 eV": 24, "3 eV": 17, "5 eV": 11}, "colour_CIELAB": {"L*": 78, "a*": 1, "b*": 2, "C*": 2}, "sunlight_absorbed_by_an_opaque_piece_percent": 43, "daylight_through_a_10_nm_film_percent": 20, "width_of_hyperbolic_range_eV": 0.0, "absorption_of_a_small_sphere_in_water_um2_per_um3": {"400 to 700 nm": 12, "700 to 1350 nm": 4.2}, "mean_interband_ε2_from_800_to_2500_nm": 45}, "ground_state": {"method": "r²SCAN", "program": "dft", "energy_above_hull_meV_per_atom": 27, "magnetic_order": "none"}, "notes_on_the_results": {"notes": ["The free electrons' plasma energy is 1.86 eV (2.0 across c and 1.6 along c). The plasmon is given for light polarised across c, where the crystal conducts best. That polarisation's ε₁ first rises through zero at 4.04 eV, but with an ε₂ of 13 that is too damped to count as a plasmon. The lowest zero that is sharp, or has little loss, is the plasmon at 21.31 eV.", "For light polarised across c, the ε₂ of the transitions between bands is already over 1 at 0.3 eV, the lowest energy that is looked at, so no onset is given. A clear window, in which it stays under 1 just above the plasmon, is looked for only where the plasmon lies under 5 eV.", "The absorption of a small sphere of it in water has no strong, clear peak between 0.5 and 5 eV, but rises to 45 μm² per μm³ by 5 eV. The sphere's plasmon needs ε₁ near −3.5 and a small ε₂.", "From 3.26 eV to 4.04 eV, ε₁ is negative for one polarisation and positive for another, and that is the widest of several such stretches. But to count as hyperbolic it has to be larger in size than ε₂ in both, and no such range is 0.05 eV wide. Within that stretch it comes nearest at 3.36 eV, where ε is −0.62 + 16i across c and 1.3 + 14i along c.", "The remaining notes are on the crystal's structure and ground state.", "The crystal lies 27 meV per atom above another structure of this formula, one from the Materials Project in space group P4_2/n."]}, "run_times": {"this_property": ["r²SCAN single point with independent-particle optics (16 atoms, 320 k-points, 140 empty bands, k·p interpolation between the k-points): 34 min on 16 vCPUs (AMD EPYC)."]}}